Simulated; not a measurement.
{"formula": "Pd2OF2", "space_group": "I4_1/amd", "property": "orbital make-up of the electronic states", "method": {"name": "r²SCAN, with Löwdin's projections of the states", "program": "our DFT code", "known_error": "In our tests on 61 crystals, our DFT code and VASP agreed within 0.05 eV on a centre and 1 point on a share nine times in ten, but another choice of orbitals often changes a share by 10 to 60% of itself, and typically moves a centre by 0.1 eV, or by 0.3 for an early metal's d and 0.7 for a metal's p."}, "notes": ["Our DFT code projects the states on free atoms' orbitals, made orthogonal by Löwdin's method, and our own script averages over energy, so counts and shares are approximate.", "A shell's centre is the mean energy of the middle 80% of its filled states, over all its element's atoms, and its marks are the means around their 10% and 90% points. Its count includes its share of the bonds, so a formally empty shell has one too.", "What a shell has below the lowest energy that is counted, as in the 2s bands of N, O and F, is left out, so its count can be short.", "Energies are from the valence-band top, and states are counted down to −12 eV. A shell may have gaps between its marks, so its centre is a mean and needn't be a level. Weight in a distant band can pull a mark far out, and the centre too.", "The shares of the highest filled and the lowest empty state are means over any states that are degenerate with them. Those within 0.3 eV can differ, since a flatter band nearby can outweigh that state.", "The rest of the states lies in shells that aren't named, such as most elements' outer s, or in no orbital, as between the atoms. Most metals' empty p shells aren't projected on, so their neighbours' counts and shares take in part of that weight.", "The remaining notes are on the crystal's structure and ground state.", "In our tests on compounds of Rh, Ir, Pd, Pt or Au with oxygen or a halogen, the gap in r²SCAN was typically 30 to 50% narrower than HSE06's, which may itself be too wide."], "values": {"filled_shells": {"Pd 4d": {"electrons_per_atom": 8.5, "centre_eV": -1.6, "lower_mark_eV": -5.8, "upper_mark_eV": -0.3}, "O 2p": {"electrons_per_atom": 4.8, "centre_eV": -5.21, "lower_mark_eV": -7.0, "upper_mark_eV": -1.2}, "F 2p": {"electrons_per_atom": 5.6, "centre_eV": -4.52, "lower_mark_eV": -6.0, "upper_mark_eV": -2.0}}, "shares_within_0.3_eV_of_the_valence_band_top_percent": {"Pd 4d": 75, "F 2p": 9, "O 2p": 8, "the rest": 8}, "shares_within_0.3_eV_of_the_conduction_band_bottom_percent": {"Pd 4d": 66, "F 2p": 16, "O 2p": 7, "the rest": 11}, "shares_of_the_highest_filled_state_percent": {"Pd 4d": 77, "F 2p": 11, "O 2p": 4, "the rest": 8}, "shares_of_the_lowest_empty_state_percent": {"Pd 4d": 69, "F 2p": 18, "O 2p": 1, "the rest": 12}}, "structure": {"origin_choice": 2, "cell": {"a": 6.006, "c": 10.414}, "sites": [["Pd", "8c", 0, 0, 0], ["O", "4a", 0, 0.75, 0.125], ["F", "8e", 0, 0.25, 0.1309]], "relaxed_in": "r²SCAN", "starting_structure": "a calculated one from the Open Quantum Materials Database"}, "ground_state": {"method": "r²SCAN", "program": "our DFT code", "energy_above_hull_meV_per_atom": 109, "magnetic_order": "none"}, "run_times": {"this_property": ["Our DFT code, r²SCAN single point with density of states (10 atoms, 5×5×5 k-mesh, 11×11×11 k-mesh for the density of states): 5 s on 16 vCPUs (AMD EPYC)."]}}